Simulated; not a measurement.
{"formula": "BaGa2GeSe6", "space_group": "P1", "property": "infrared spectrum", "method": {"name": "r²SCAN+rVV10, from the harmonic vibrations at Γ and the Born charges, with the response to a field in r²SCAN", "program": "dft", "known_error": "In our tests of r²SCAN on 200 measured infrared and Raman lines of 41 crystals, half of the frequencies were within 1.6% and nine in ten within 7%, soft ones worst, but no intensity was compared with a measurement."}, "notes": ["By symmetry, the optical modes are 27A, seen in both Raman and infrared spectra.", "Only a few kinds of bond are examined in naming a mode's motion, so it may also stretch others.", "The lines are at their harmonic, transverse frequencies. Stability away from Γ wasn't calculated. Intensities are areas, averaged over directions and for a mole of the formula as it's written. A relative one has the largest as 100. Only the main shares of the kinetic energy are given.", "The remaining notes are on the crystal's structure and ground state.", "The gap in r²SCAN+rVV10 is typically 20 to 30% too narrow, by our tests."], "values": {"infrared_active_lines": 27, "strongest_line_cm-1": 252, "its_intensity_km_per_mol": 342, "total_intensity_km_per_mol": 1867, "highest_polar_longitudinal_frequency_cm-1": 302, "lines": [{"frequency_cm-1": 48, "symmetry": "A", "relative_intensity": 14, "raman_active": true, "kinetic_energy": "Ba 78%"}, {"frequency_cm-1": 50, "symmetry": "A", "relative_intensity": 17, "raman_active": true, "kinetic_energy": "Ba 79%"}, {"frequency_cm-1": 57, "symmetry": "A", "relative_intensity": 19, "raman_active": true, "kinetic_energy": "Ba 73%, Se 16%"}, {"frequency_cm-1": 70, "symmetry": "A", "relative_intensity": 3, "raman_active": true, "kinetic_energy": "Se 79%"}, {"frequency_cm-1": 76, "symmetry": "A", "relative_intensity": 2, "raman_active": true, "kinetic_energy": "Se 82%"}, {"frequency_cm-1": 79, "symmetry": "A", "relative_intensity": 1, "raman_active": true, "kinetic_energy": "Se 83%"}, {"frequency_cm-1": 84, "symmetry": "A", "relative_intensity": 4, "raman_active": true, "kinetic_energy": "Se 81%"}, {"frequency_cm-1": 86, "symmetry": "A", "relative_intensity": 4, "raman_active": true, "kinetic_energy": "Se 78%"}, {"frequency_cm-1": 88, "symmetry": "A", "relative_intensity": 6, "raman_active": true, "kinetic_energy": "Se 82%"}, {"frequency_cm-1": 106, "symmetry": "A", "relative_intensity": 15, "raman_active": true, "kinetic_energy": "Se 69%, Ga 26%"}, {"frequency_cm-1": 112, "symmetry": "A", "relative_intensity": 14, "raman_active": true, "kinetic_energy": "Se 73%, Ga 15%"}, {"frequency_cm-1": 119, "symmetry": "A", "relative_intensity": 14, "raman_active": true, "kinetic_energy": "Se 79%, Ga 18%"}, {"frequency_cm-1": 121, "symmetry": "A", "relative_intensity": 4, "raman_active": true, "kinetic_energy": "Se 61%, Ga 36%"}, {"frequency_cm-1": 124, "symmetry": "A", "relative_intensity": 2, "raman_active": true, "kinetic_energy": "Se 64%, Ge 22%"}, {"frequency_cm-1": 132, "symmetry": "A", "relative_intensity": 2, "raman_active": true, "kinetic_energy": "Se 65%, Ga 20%, Ge 15%"}, {"frequency_cm-1": 187, "symmetry": "A", "relative_intensity": 1, "raman_active": true, "kinetic_energy": "Se 96%"}, {"frequency_cm-1": 197, "symmetry": "A", "relative_intensity": 6, "raman_active": true, "kinetic_energy": "Se 95%", "motion": "stretches Ga–Se"}, {"frequency_cm-1": 209, "symmetry": "A", "relative_intensity": 1, "raman_active": true, "kinetic_energy": "Se 98%"}, {"frequency_cm-1": 223, "symmetry": "A", "relative_intensity": 62, "raman_active": true, "kinetic_energy": "Se 51%, Ga 48%", "motion": "stretches Ga–Se"}, {"frequency_cm-1": 235, "symmetry": "A", "relative_intensity": 65, "raman_active": true, "kinetic_energy": "Se 53%, Ga 45%", "motion": "stretches Ga–Se"}, {"frequency_cm-1": 250, "symmetry": "A", "relative_intensity": 24, "raman_active": true, "kinetic_energy": "Se 54%, Ga 44%", "motion": "stretches Ga–Se"}, {"frequency_cm-1": 252, "symmetry": "A", "relative_intensity": 100, "raman_active": true, "kinetic_energy": "Ga 57%, Se 42%", "motion": "stretches Ga–Se"}, {"frequency_cm-1": 262, "symmetry": "A", "relative_intensity": 40, "raman_active": true, "kinetic_energy": "Ga 50%, Se 46%", "motion": "stretches Ga–Se"}, {"frequency_cm-1": 269, "symmetry": "A", "relative_intensity": 45, "raman_active": true, "kinetic_energy": "Ga 47%, Se 38%", "motion": "stretches Ga–Se"}, {"frequency_cm-1": 273, "symmetry": "A", "relative_intensity": 12, "raman_active": true, "kinetic_energy": "Se 40%, Ge 38%, Ga 22%", "motion": "stretches Ge–Se"}, {"frequency_cm-1": 287, "symmetry": "A", "relative_intensity": 40, "raman_active": true, "kinetic_energy": "Ge 56%, Se 37%", "motion": "stretches Ge–Se"}, {"frequency_cm-1": 293, "symmetry": "A", "relative_intensity": 29, "raman_active": true, "kinetic_energy": "Ge 58%, Se 38%", "motion": "stretches Ge–Se"}]}, "structure": {"cell": {"a": 6.482, "b": 6.543, "c": 6.621, "alpha": 99.33, "beta": 102.23, "gamma": 99.08}, "sites": [["Ba", "1a", 0, 0, 0], ["Ga", "1a", 0.5412, 0.394, 0.8313], ["Ga", "1a", 0.806, 0.5329, 0.4162], ["Ge", "1a", 0.389, 0.8206, 0.5576], ["Se", "1a", 0.1259, 0.5893, 0.2783], ["Se", "1a", 0.2496, 0.1347, 0.5843], ["Se", "1a", 0.4455, 0.7372, 0.8956], ["Se", "1a", 0.5755, 0.2554, 0.1467], ["Se", "1a", 0.7219, 0.881, 0.4672], ["Se", "1a", 0.8866, 0.4474, 0.7573]], "relaxed_in": "r²SCAN+rVV10", "starting_structure": "a calculated one from the Materials Project"}, "ground_state": {"method": "r²SCAN+rVV10", "program": "dft", "energy_above_hull_meV_per_atom": 0, "magnetic_order": "none"}, "notes_on_the_results": {"notes": ["The Born charges, as means over directions and each element's atoms, are 3.11 for Ba, 2.56 for Ga, 2.61 for Ge and −1.81 for Se. A line's dipole needn't follow from the mean Born charges, since their principal values run from −2.66 to −1.15 for Se."]}, "run_times": {"this_property": ["r²SCAN+rVV10 finite-difference Γ-point phonons with their ground state (10 atoms, 60 k-points): 2.5 min on 16 vCPUs (AMD EPYC).", "r²SCAN DFPT permittivity and Born charges with their ground state (10 atoms, 60 k-points, further k-points of its own for the field's response): 47 s on 16 vCPUs (AMD EPYC).", "Together these used 53 vCPU-minutes."]}}